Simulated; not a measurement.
{"formula": "Rh5Pt3", "space_group": "Cmmm", "property": "Bader charges", "method": {"name": "r²SCAN, with Bader's analysis of the density", "program": "our DFT code", "known_error": "In our tests on over 100 crystals, our DFT code's and VASP's mean charges of an element differed by 0.01 e in the median, and by about 0.3 e at most, in perchlorates, where our DFT code's match a calculation with all the electrons."}, "notes": ["A Bader charge is not an oxidation state: in a salt it's usually smaller, and in an alloy it also counts how the atoms share the space.", "Our own script averages the atoms' charges, and gives any maximum of the density on a bond between two like atoms of a non-metal or metalloid to those atoms.", "Electrons between the atoms, as in an electride, count as an atom's unless the density has a maximum there.", "The values leave out spin–orbit coupling."], "values": {"mean_charges_e": {"Rh": 0.14, "Pt": -0.23}, "mean_basin_volumes_Å3": {"Rh": 13.5, "Pt": 15.6}}, "structure": {"cell": {"a": 7.709, "b": 7.705, "c": 3.852}, "sites": [["Rh", "2a", 0, 0, 0], ["Rh", "4e", 0.25, 0.25, 0], ["Rh", "4j", 0, 0.248, 0.5], ["Pt", "2b", 0.5, 0, 0], ["Pt", "4h", 0.2468, 0, 0.5]], "relaxed_in": "r²SCAN", "starting_structure": "a calculated one from the Alexandria database"}, "ground_state": {"method": "r²SCAN", "program": "our DFT code", "energy_above_hull_meV_per_atom": 7, "magnetic_order": "none"}, "run_times": {"this_property": ["Our DFT code, r²SCAN single point with Bader charges (8 atoms, 800 k-points): 51 s on 4 vCPUs (Intel Xeon)."]}}